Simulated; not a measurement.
{"formula": "Y2NiPdO6", "space_group": "P2_1/c", "property": "lattice thermal conductivity", "of": {"temperature_K": 300}, "method": {"name": "the phonons' Boltzmann equation with three-phonon, four-phonon and isotope scattering but none by spins, and wave-like tunnelling between branches, on forces from r²SCAN+U", "program": "The DFT code, phono3py 4.13 and FourPhonon 1.3, with our own scripts for the force constants", "known_error": "In our test of r²SCAN near 300 K on 44 crystals that are bonded in three dimensions, it lay typically 13% above single crystals' measured values and 50% above polycrystals', and one in ten was off by a factor of 2. None of those was a metal or a magnet, or held hydrogen."}, "notes": ["Ni and Pd are ordered here on sites with like surroundings, over which a real sample may mix them at random. The conductivity is the ordered model's. Scattering by disorder is left out, so the disordered alloy's may be several times lower, above all where it mixes unlike masses.", "The conductivity is a mean over directions, for the perfect lattice as it is at 0 K, whether or not that survives to this temperature.", "The force constants were fitted to the forces in 36 randomly displaced supercells, with Born charges found by perturbation theory with PBEsol+U, on the crystal as relaxed in that, with a U of 6.2 eV on Ni.", "The forces are those of the antiferromagnetic state that was calculated, at 0 K. Heat that the spins carry is left out, and so is their scattering of phonons. That scattering would lower the lattice's part, above all where the spins are disordered. In our test at 300 K, MnF₂, MnO and MnTe, and NiO and Fe₂O₃ with a U, came out at 0.7 to 1.4 times their measured conductivities, but Cr₂O₃ at 3.4 times.", "The strongest bonds set the cubic forces' share, which says little of a loosely held atom.", "The carriers' medians are weighted by the heat that each mode carries, and that of the free path needn't be the product of the other two. These medians follow whichever modes still carry the heat, so more scattering can raise them.", "Branches are counted from the lowest at each wavevector.", "The phonons' mesh has 315 wavevectors, and a listed mode's share of the heat is that of all its equivalent wavevectors together. The modes nearest Γ also stand for the longer waves that the mesh misses, so their shares, and those of the lowest frequencies, depend on the mesh.", "Tunnelling between branches is in the conductivity, and is left out of the shares of the heat and of the medians.", "An element's sites are numbered in the order in which the structure lists them.", "The heat capacity and the diffusivity too are the vibrations' alone.", "Wavevectors q are in the reciprocal axes of the conventional cell.", "The remaining notes are on the crystal's structure and ground state.", "In our tests on oxides of divalent Mn or Ni, the gap in r²SCAN with a U was mostly too narrow, by up to 1.8 eV.", "r²SCAN+U can choose the wrong magnetic order, or give one to a crystal that really has none."], "values": {"conductivity_W_per_m_K": 5.5, "conductivity_by_axis_W_per_m_K": {"a": 5.2, "b": 6.2, "c": 4.9}, "isotopically_pure_conductivity_W_per_m_K": 5.5, "conductivity_in_100_nm_grains_W_per_m_K": 3.9, "conductivity_by_axis_within_one_100_nm_grain_W_per_m_K": {"a": 3.7, "b": 4.2, "c": 3.6}, "frequency_below_which_heat_is_carried_in_100_nm_grains_cm-1": {"50%": 82, "90%": 245}, "percent_of_heat_by_the_lowest_three_branches_in_100_nm_grains": 62, "lattice_thermal_diffusivity_mm2_per_s": 1.9, "isochoric_heat_capacity_MJ_per_m3_K": 2.87, "heat_carriers": {"median_free_path_nm": 36, "median_speed_km_per_s": 3.1, "median_lifetime_ps": 8.2, "percent_of_heat_capacity_that_carries_half_the_heat": 0.6}, "frequency_below_which_heat_is_carried_cm-1": {"50%": 67, "90%": 206}, "percent_of_heat_by_frequency_cm-1": {"0 to 50": 25, "50 to 100": 48, "100 to 150": 9, "150 to 200": 8, "200 to 250": 4, "250 to 300": 2, "over 300": 4}, "percent_of_heat_by_branch": {"1": 26, "2": 21, "3": 27, "4": 4, "5": 1, "6": 1, "7 to 60": 20}, "modes_that_carry_the_most_heat": [{"branch": 3, "at": "q = (0, 1/7, 0)", "equivalent_wavevectors": 2, "frequency_cm-1": 57, "speed_km_per_s": 6.7, "lifetime_ps": 35, "percent_of_heat": 6.9}, {"branch": 3, "at": "q = (1/9, 0, −1/5)", "equivalent_wavevectors": 2, "frequency_cm-1": 50, "speed_km_per_s": 6.0, "lifetime_ps": 27, "percent_of_heat": 3.9}, {"branch": 3, "at": "q = (1/9, 0, 0)", "equivalent_wavevectors": 2, "frequency_cm-1": 52, "speed_km_per_s": 6.0, "lifetime_ps": 22, "percent_of_heat": 3.3}, {"branch": 3, "at": "q = (0, 1/7, 1/5)", "equivalent_wavevectors": 4, "frequency_cm-1": 83, "speed_km_per_s": 6.4, "lifetime_ps": 10, "percent_of_heat": 3.1}, {"branch": 1, "at": "q = (1/9, 1/7, −1/5)", "equivalent_wavevectors": 4, "frequency_cm-1": 36, "speed_km_per_s": 3.1, "lifetime_ps": 33, "percent_of_heat": 2.3}, {"branch": 3, "at": "q = (1/9, 1/7, 0)", "equivalent_wavevectors": 4, "frequency_cm-1": 82, "speed_km_per_s": 6.4, "lifetime_ps": 7.6, "percent_of_heat": 2.2}, {"branch": 3, "at": "q = (1/9, 1/7, −1/5)", "equivalent_wavevectors": 4, "frequency_cm-1": 78, "speed_km_per_s": 6.3, "lifetime_ps": 7.6, "percent_of_heat": 2.2}, {"branch": 3, "at": "q = (0, 0, 1/5)", "equivalent_wavevectors": 2, "frequency_cm-1": 56, "speed_km_per_s": 6.1, "lifetime_ps": 12, "percent_of_heat": 1.8}], "heat_capacity_weighted_anharmonic_linewidth_percent_of_frequency": 1.9, "cubic_forces_at_classical_thermal_displacements_percent_of_harmonic": 15, "four_phonon_percent_of_heat_carrying_phonons_scattering": 10, "tunnelling_percent_of_conductivity": 8}, "structure": {"cell": {"a": 5.266, "b": 5.668, "c": 9.22, "beta": 124.71}, "sites": [["Y", "4e", 0.2261, 0.0774, 0.7492], ["Ni", "2a", 0, 0, 0], ["Pd", "2d", 0.5, 0, 0.5], ["O", "4e", 0.1304, 0.1909, 0.442], ["O", "4e", 0.2568, 0.6972, 0.4399], ["O", "4e", 0.371, 0.044, 0.2512]], "relaxed_in": "r²SCAN+U (U = 2.4 eV on Ni)", "starting_structure": "a calculated one from the Alexandria database"}, "ground_state": {"method": "r²SCAN+U", "program": "dft", "energy_above_hull_meV_per_atom": 4, "magnetic_order": "antiferromagnetic"}, "notes_on_the_results": {"notes": ["The conductivity would be 11% higher without four-phonon scattering, and unchanged in the relaxation-time approximation.", "Our own correction for the longest sound waves, which phono3py's mesh samples poorly, gives 17% of the conductivity.", "The grains' walls are taken to scatter every phonon. The conductivity in grains includes 0.45 W/(m K) of tunnelling, which was calculated again with the walls' scattering added to the modes' widths. The values by axis within one grain include tunnelling.", "Tunnelling isn't calculated again for the mean values without four-phonon scattering and with one isotope of each element, but is held at 0.45 W/(m K).", "By the fitted force constants, the lowest optical mode at Γ is 87 cm⁻¹, with 56% of its kinetic energy on Y, 23% on O (12% on O1 and 11% on O2) and 16% on Pd; and the lowest mode of the waves that double the cell, at q = (0, 0, 1/2), is 66 cm⁻¹, moving the atoms mostly along a, with 44% of its kinetic energy on Y, 22% on Pd, 22% on O and 12% on Ni. A mode can be low because its atoms are heavy, so these shares needn't show which atom is held most loosely.", "A separate calculation of its harmonic spectrum, by frozen waves, found no imaginary mode at its own wavevectors."]}, "run_times": {"this_property": ["Drawing of randomly displaced supercells: 3 s on 4 vCPUs (Intel Xeon).", "r²SCAN+U single point, 40 runs (spin-polarised): from 43 s (160 atoms, 3 k-points) to 4.8 min (200 atoms, 9 k-points) on 16 vCPUs (AMD EPYC), summing to 87 min.", "PBEsol+U single point, 2 runs (40 atoms, spin-polarised): 15 s (24 k-points) and 28 s (96 k-points) on 16 vCPUs (AMD EPYC).", "PBEsol+U relaxation (40 atoms, 24 k-points, spin-polarised, 6 steps): 29 s on 16 vCPUs (AMD EPYC).", "PBEsol+U single point with band energies, 3 runs (40 atoms, 96 k-points, spin-polarised): from 44 s (bands at 10 k-points) to 65 s (bands at 72 k-points) on 16 vCPUs (AMD EPYC), summing to 2.8 min.", "PBEsol+U DFPT permittivity and Born charges with their ground state (40 atoms, 36 k-points, further k-points of its own for the field's response, spin-polarised): 4.7 min on 16 vCPUs (AMD EPYC).", "phono3py and FourPhonon, phonon Boltzmann transport with three-phonon scattering and randomly sampled four-phonon processes, after a fit of force constants to given forces (20 atoms, 315 three-phonon q-points): 7.1 min on 16 vCPUs (AMD EPYC).", "Together these used 27 vCPU-hours."]}}